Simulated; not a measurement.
{"formula": "CuScSnSe2S", "space_group": "Cmcm", "property": "spin–orbit splittings at the band edges", "method": {"name": "r²SCAN with spin–orbit coupling", "program": "dft", "known_error": "In our tests on 11 semiconductors with no atom heavier than tellurium, r²SCAN's split-off energies were typically 5% under the measured ones (in Carrier and Wei, arXiv:cond-mat/0403409), while its gaps are usually too narrow, and its spin splittings have had only one test against measurement (Sakano et al., arXiv:1205.3005)."}, "notes": ["The bands, and so the gap, were made self-consistent with spin–orbit coupling, with no atom moved.", "The crystal has an inversion, which with time reversal keeps every level twofold, so no band's spins are split.", "Coordinates of k are in the reciprocal axes of the conventional cell.", "The remaining notes are on the crystal's structure and ground state.", "r²SCAN puts Cu's and Ag's filled d levels too high, so such a compound's gap is typically 0.6 to 1.1 eV too narrow, and can close."], "structure": {"cell": {"a": 3.887, "b": 13.186, "c": 9.775}, "sites": [["Cu", "4c", 0, 0.4755, 0.25], ["Sc", "4a", 0, 0, 0], ["Sn", "4c", 0, 0.7403, 0.25], ["Se", "8f", 0, 0.3604, 0.0574], ["S", "4c", 0, 0.0724, 0.25]], "relaxed_in": "r²SCAN", "starting_structure": "a calculated one from the Open Quantum Materials Database"}, "values": {"r²SCAN_gap_without_the_coupling_eV": 1.09, "r²SCAN_gap_with_the_coupling_eV": 1.05, "valence_top_at": "Γ", "conduction_bottom_at": "zone-boundary point k = (0.5, 0.5, 0)", "valence_spin_splitting_meV": 0, "valence_spin_splitting_coefficient_α_eV_Å": 0, "conduction_spin_splitting_meV": 0, "conduction_spin_splitting_coefficient_α_eV_Å": 0}, "ground_state": {"method": "r²SCAN", "program": "dft", "energy_above_hull_meV_per_atom": 61, "magnetic_order": "none"}, "notes_on_the_results": {"notes": ["Without the coupling, neither edge is a threefold level that lies clear of the other bands, so no split-off energy is given."]}, "run_times": {"this_property": ["r²SCAN+SOC single point with band energies (12 atoms, 48 k-points, with a search for the band edges over many further k-points): 16 s on 16 vCPUs (AMD EPYC)."]}}